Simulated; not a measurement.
{"series": "A molecule breaks one of a surface atom's bonds (the proton's relay: a group of the surface; the surface: amorphous Si₂N₂O with 1.7 NH₂, 3.4 OH and 3.4 NH per nm²; the site: 1; the bond: to *NH (a back bond); the atom's end groups: (OH); the atom's bonds to the solid: 3)", "what_changes": "the etchant", "about": "These values are gathered from the members' own records, and the series may have further members that aren't given here. A pair of members is compared in the methods that have both. The methods disagree on it if two put it in opposite orders, each by more than any stated margin, and it's otherwise too close to tell if one is within that margin. Signs are counted likewise. A percentage is null where the mean size is within the margin. Agreement between methods doesn't show that they're right.", "quantities": [{"quantity": "the barrier from the lowest earlier minimum on the surface to the saddle, in eV"}, {"quantity": "the largest rise on the whole way from the reactants to the products, any desorption included, in eV"}, {"quantity": "the saddle's energy from the gas, in eV"}, {"quantity": "the adsorption energy, in eV", "methods_and_checks": ["Plane-wave PAW DFT on slabs in VASP 6.6.1, with no zero-point terms. A learned potential proposed the structures, r²SCAN+rVV10 converged them, and any other method is a single point on those. Where 17 saddles from the same search were set against experiments, mostly for small molecules on silicon and metals, r²SCAN+rVV10's energy from the gas was off by 0.38 eV on average (70% of their mean size), and too low in 16. Against seven measured activation energies of eliminations from silanes, halodisilanes and germanes in the gas, r²SCAN+rVV10 with zero-point terms was off by 0.18 eV on average (8%), and missed our mark on the changes between like reactions (0.28 eV off, or about 100% of their mean size). On those molecules ωB97M-V (7%) and CCSD(T) (5%) met our marks. The highest step of one atom's removal didn't predict the measured activation energies of eight whole etches of Si and SiO₂, and missed our mark. Three of those, all by halogens or their atoms, had a stage for which no path to a stable product was found, and the other five were off by 0.8 eV on average (about 80%). These checks, and any counts of repeated searches, are from calculations in our DFT code, another code. The quickest 26 of 28 steps that were searched afresh in both codes had the same sort of outcome, though in one a search found only a part of the path. Their r²SCAN+rVV10 barriers and other energies differed by a mean 0.018 eV (under 2%), and by at most 0.05 eV but for two reaction energies (0.13 and 0.28 eV), whose searches probably found different products. The other 2 weren't compared. RPBE has no dispersion term, so can put a state that dispersion binds, as it does a large adsorbed molecule, far too high. The methods' agreement is therefore also counted without it."], "members": [{"member": "HF", "note": "Its own record lists a doubt.", "r²SCAN+rVV10": -0.88, "HSE06-D3(BJ)": -0.82, "rev-vdW-DF2": -0.81, "RPBE": -0.42}, {"member": "H₂O", "note": "Its own record lists a doubt.", "r²SCAN+rVV10": -0.92, "HSE06-D3(BJ)": -0.87, "rev-vdW-DF2": -0.85, "RPBE": -0.3}], "agreement": {"margin": 0.03, "all methods but RPBE": {"on_each_member's_sign": {"agree": 2, "disagree": 0}, "on_each_pair's_order": {"agree": 1, "disagree": 0}}, "all methods": {"on_each_member's_sign": {"agree": 2, "disagree": 0}, "on_each_pair's_order": {"agree": 0, "disagree": 1}}, "HSE06-D3(BJ) against r²SCAN+rVV10": {"on_each_member's_sign": {"agree": 2, "disagree": 0}, "on_each_pair's_order": {"agree": 1, "disagree": 0}, "mean_difference": 0.055, "mean_absolute_difference_as_percent_of_the_mean_size": 6.1, "mean_absolute_difference_in_changes_between_members_as_percent_of_their_mean_size": 25.0}, "rev-vdW-DF2 against r²SCAN+rVV10": {"on_each_member's_sign": {"agree": 2, "disagree": 0}, "on_each_pair's_order": {"agree": 1, "disagree": 0}, "mean_difference": 0.07, "mean_absolute_difference_as_percent_of_the_mean_size": 7.8, "mean_absolute_difference_in_changes_between_members_as_percent_of_their_mean_size": 0.0}, "RPBE against r²SCAN+rVV10": {"on_each_member's_sign": {"agree": 2, "disagree": 0}, "on_each_pair's_order": {"agree": 0, "disagree": 1}, "mean_difference": 0.54, "mean_absolute_difference_as_percent_of_the_mean_size": 60.0, "mean_absolute_difference_in_changes_between_members_as_percent_of_their_mean_size": 400.0}}}, {"quantity": "the reaction energy, in eV", "methods_and_checks": ["Plane-wave PAW DFT on slabs in VASP 6.6.1, with no zero-point terms. A learned potential proposed the structures, r²SCAN+rVV10 converged them, and any other method is a single point on those. Where 17 saddles from the same search were set against experiments, mostly for small molecules on silicon and metals, r²SCAN+rVV10's energy from the gas was off by 0.38 eV on average (70% of their mean size), and too low in 16. Against seven measured activation energies of eliminations from silanes, halodisilanes and germanes in the gas, r²SCAN+rVV10 with zero-point terms was off by 0.18 eV on average (8%), and missed our mark on the changes between like reactions (0.28 eV off, or about 100% of their mean size). On those molecules ωB97M-V (7%) and CCSD(T) (5%) met our marks. The highest step of one atom's removal didn't predict the measured activation energies of eight whole etches of Si and SiO₂, and missed our mark. Three of those, all by halogens or their atoms, had a stage for which no path to a stable product was found, and the other five were off by 0.8 eV on average (about 80%). These checks, and any counts of repeated searches, are from calculations in our DFT code, another code. The quickest 26 of 28 steps that were searched afresh in both codes had the same sort of outcome, though in one a search found only a part of the path. Their r²SCAN+rVV10 barriers and other energies differed by a mean 0.018 eV (under 2%), and by at most 0.05 eV but for two reaction energies (0.13 and 0.28 eV), whose searches probably found different products. The other 2 weren't compared. RPBE has no dispersion term, so can put a state that dispersion binds, as it does a large adsorbed molecule, far too high. The methods' agreement is therefore also counted without it."], "members": [{"member": "HF", "note": "Its own record lists a doubt. It's to the lowest product found, which is at another bond or site than the path. The path's own is +0.48 eV in r²SCAN+rVV10.", "r²SCAN+rVV10": -1.3, "HSE06-D3(BJ)": -1.1, "rev-vdW-DF2": -1.09, "RPBE": -0.6}, {"member": "H₂O", "note": "Its own record lists a doubt. It's to the lowest product found. The path's own is -0.88 eV in r²SCAN+rVV10.", "r²SCAN+rVV10": -1.04, "HSE06-D3(BJ)": -0.89, "rev-vdW-DF2": -0.85, "RPBE": -0.27}], "agreement": {"margin": 0.03, "all methods but RPBE": {"on_each_member's_sign": {"agree": 2, "disagree": 0}, "on_each_pair's_order": {"agree": 1, "disagree": 0}}, "all methods": {"on_each_member's_sign": {"agree": 2, "disagree": 0}, "on_each_pair's_order": {"agree": 1, "disagree": 0}}, "HSE06-D3(BJ) against r²SCAN+rVV10": {"on_each_member's_sign": {"agree": 2, "disagree": 0}, "on_each_pair's_order": {"agree": 1, "disagree": 0}, "mean_difference": 0.175, "mean_absolute_difference_as_percent_of_the_mean_size": 15.0, "mean_absolute_difference_in_changes_between_members_as_percent_of_their_mean_size": 19.2}, "rev-vdW-DF2 against r²SCAN+rVV10": {"on_each_member's_sign": {"agree": 2, "disagree": 0}, "on_each_pair's_order": {"agree": 1, "disagree": 0}, "mean_difference": 0.2, "mean_absolute_difference_as_percent_of_the_mean_size": 17.1, "mean_absolute_difference_in_changes_between_members_as_percent_of_their_mean_size": 7.7}, "RPBE against r²SCAN+rVV10": {"on_each_member's_sign": {"agree": 2, "disagree": 0}, "on_each_pair's_order": {"agree": 1, "disagree": 0}, "mean_difference": 0.735, "mean_absolute_difference_as_percent_of_the_mean_size": 62.8, "mean_absolute_difference_in_changes_between_members_as_percent_of_their_mean_size": 26.9}}}]}